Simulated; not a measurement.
{"formula": "GeSi3O8", "space_group": "P3_221", "property": "band gap's change with temperature", "method": {"name": "the non-adiabatic theory of Allen, Heine and Cardona, with r²SCAN's electrons and harmonic phonons from displaced atoms in a supercell, and a learned potential's thermal expansion", "program": "VASP 6.6.1, with our DFT code for the Born charges, the electronic permittivity and the expansion's effect on the gap; UPET 0.3.1 for the learned potentials; phonopy 4.13.0 to test the phonons; and our own scripts for the force constants, the longest polar waves, Fröhlich's estimate and the expansion", "known_error": "In our tests on tetrahedral group IV, III–V and II–VI semiconductors, 12 slopes near 300 K were typically 12% off measurement, mostly too gentle, and 15 zero-point shifts 40% off (most against the values in Miglio et al., arXiv:2011.12765), mostly too large in size, but other crystals may err far more: in LiH the method missed nearly all of the gap's measured fall from 0 to 300 K."}, "notes": ["Each shift, and each change of the cell, is from the static crystal, whose atoms are at rest. A band edge's shift is positive upward in energy. The edges' wave vectors are the ground state's, and a real or warm crystal may order its valleys otherwise. Excitons, spin–orbit coupling and the phonons' anharmonicity are left out.", "The thermal expansion is by the quasi-harmonic approximation to first order, in the learned potential PET-OMAD, on a structure that the potential relaxed and DFT didn't. Its strains are put on the cell that is given, and DFT gives their effect on the gap.", "Such potentials' expansions are typically 10 to 20% off measurement, and sometimes far more, and they often err on which axis expands more.", "The phonons were calculated in one supercell, of 72 atoms and with one wave vector for its electrons, and interpolated to a mesh of 8×8×14, with a correction for longer polar waves.", "A broadening of the levels by 20 meV leaves the polar phonons' part of the slope unsure by about 20%, and usually too steep.", "The interpolation has the atoms' dipoles but not their quadrupoles, which overstates the piezoelectric coupling to sound, and can steepen the gap's fall by a few hundredths of a meV/K.", "Fröhlich's binding, αħω, is what the field of the polar phonons alone would give a carrier at its band edge, and is only for comparison. Its mass is the square of the mean of √m over directions and over the edge's bands, a polar phonon's energy from the edge.", "The gap at 300 K is the ground state's gap plus the shift, so it has that gap's error.", "The remaining notes are on the crystal's structure and ground state.", "The gap in r²SCAN is typically 20 to 30% too narrow, by our tests."], "caution": "Some of these results are doubtful; see the notes after them.", "values": {"slope_at_300_K_meV_per_K": -1.08, "zero_point_shift_meV": -760, "shift_at_300_K_meV": -953, "change_from_0_to_300_K_meV": -193, "band_gap_at_300_K_in_r²SCAN_eV": 4.79, "by_vibrations_at_a_fixed_lattice": {"slope_at_300_K_meV_per_K": -1.01, "zero_point_shift_meV": -736, "shift_at_300_K_meV": -919}, "by_thermal_expansion": {"slope_at_300_K_meV_per_K": -0.07, "zero_point_shift_meV": -24, "shift_at_300_K_meV": -34}, "valence_edge_at_a_fixed_lattice": {"at": "K", "slope_at_300_K_meV_per_K": 0.48, "zero_point_shift_meV": 456, "shift_at_300_K_meV": 542}, "conduction_edge_at_a_fixed_lattice": {"at": "Γ", "slope_at_300_K_meV_per_K": -0.53, "zero_point_shift_meV": -281, "shift_at_300_K_meV": -377}, "frohlich_coupling": {"hole": 9.0, "electron": 1.8}, "frohlich_binding_meV": {"hole": 820, "electron": 166}, "frohlich_mass_m_e": {"hole": 14, "electron": 0.56}, "mean_electronic_permittivity": 2.5, "mean_static_permittivity": 4.8, "mean_polar_phonon_meV": 92, "mean_phonon_meV": 66, "rms_displacement_along_one_axis_pm": {"O": {"0 K": 6.0, "300 K": 10.6}, "Si": {"0 K": 4.3, "300 K": 7.9}, "Ge": {"0 K": 3.7, "300 K": 7.9}}, "volume_change_in_a_learned_potential_percent": {"0 K": 0.89, "300 K": 1.25}, "axes_change_at_300_K_in_a_learned_potential_percent": {"a": 0.47, "c": 0.3}}, "structure": {"cell": {"a": 9.877, "c": 5.465}, "sites": [["Ge", "3a", 0.2359, 0, "2/3"], ["Si", "3a", 0.7296, 0, "2/3"], ["Si", "6c", 0.232, 0.5026, 0.6811], ["O", "6c", 0.0582, 0.8527, 0.5585], ["O", "6c", 0.0658, 0.3701, 0.5717], ["O", "6c", 0.1408, 0.7072, 0.2306], ["O", "6c", 0.2095, 0.6407, 0.7957]], "relaxed_in": "r²SCAN", "starting_structure": "an ordered model of a disordered alloy, made by putting other elements into a structure from the Materials Project or the Crystallography Open Database and relaxing it with the learned potential PET-OMat"}, "ground_state": {"method": "r²SCAN", "program": "our DFT code", "energy_above_hull_meV_per_atom": 22, "band_gap_eV": 5.74, "magnetic_order": "none"}, "notes_on_the_results": {"notes": ["A second learned potential, PET-MAD, gives its own expansion, likewise of a structure that it relaxed, which moves the gap by −27 meV at 0 K and −34 meV at 300 K, with a slope of −0.050 meV/K.", "Halving that mesh moves the shifts at 0 and 300 K by 10 and 3 meV, and the slope by 0.03 meV/K.", "A hole couples so strongly that it may well trap itself, which this theory leaves out.", "The valence edge's shift was taken 0.11 Å⁻¹ from it, at the nearest point that the sums' meshes hold, which makes it less sure.", "In VASP's runs for the vibrations, the gap between the wave vectors of the ground state's edges is 5.69 eV before any shift."]}, "run_times": {"this_property": ["Our DFT code, r²SCAN single point (36 atoms, 36 k-points): 65 s on 4 vCPUs (Intel Xeon).", "Our DFT code, r²SCAN single point, 7 runs (36 atoms, 112 k-points): 14 to 46 s each on 16 vCPUs (AMD EPYC), summing to 2.4 min.", "Our DFT code, r²SCAN DFPT permittivity and Born charges with their ground state (36 atoms, 36 k-points, further k-points of its own for the field's response): 36 s on 16 vCPUs (AMD EPYC).", "The learned potential PET-OMAD, relaxation, and quasi-harmonic phonons in supercells (36-atom unit cell): 3.3 min on 16 vCPUs (AMD EPYC).", "Our DFT code, r²SCAN single point with band energies, 7 runs (36 atoms, 36 k-points, bands at 31 k-points): 18 to 25 s each on 16 vCPUs (AMD EPYC), summing to 2.4 min.", "Our DFT code, r²SCAN single point with band energies, 4 runs (36 atoms, 36 k-points): from 20 s to 27 s (both of those: bands at 3 k-points) on 4 vCPUs (AMD EPYC), summing to 95 s.", "The learned potential PET-MAD, relaxation, and quasi-harmonic phonons in supercells (36-atom unit cell): 3.7 min on 16 vCPUs (AMD EPYC)."]}}